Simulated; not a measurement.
{"formula": "NaZnPO4", "space_group": "P2_1/c", "property": "point defect", "of": {"defect": "interstitial H"}, "method": {"name": "DD-RSH-CAM supercell at one k-point, with the atoms held where r²SCAN left them after a search in PBEsol, and corrected for its size", "program": "VASP 6.6.1, with our DFT code for the band gap and the permittivities, and pydefect 0.10.1 for the correction", "known_error": "Hydrogen's levels were 0.13 eV from measured ones on average in eight semiconductors, though in wide gaps it came out deep where a shallow state is also seen."}, "notes": ["Charges from +1 to −1 were calculated, in a supercell of 112 atoms whose images lie 12.4 Å apart. There, at one mean-value k-point, away from Γ, VASP relaxed eleven defect structures with PBEsol, and then, with r²SCAN, the best at each charge that the defect held. A relaxation stops, often at its first step in the second functional, once it is predicted to gain under 4 meV more in the first or 8 meV in the second, and that gain is counted. One that runs out of steps may have up to 50 meV left. The size correction (after Kumagai and Oba) uses a static permittivity of 4.7 to 5.8 by axis.", "Only its likeliest places were calculated, so a lower one may have been missed. Only the nearest neighbours are listed, so longer bonds may be left out.", "In our tests on nine oxides of Zn, Cd or main-group metals, DD-RSH-CAM's gap was always wider than the measured one, by 0.7 eV on average. So this gap may be too wide, and levels may lie nearer one edge or both than is given.", "The remaining notes are on the crystal's structure and ground state.", "The gap in r²SCAN is typically 20 to 30% too narrow, by our tests."], "caution": "Some of these results are doubtful; see the notes after them.", "structure": {"cell": {"a": 5.201, "b": 9.957, "c": 8.991, "beta": 124.95}, "sites": [["Na", "4e", 0.2007, 0.1164, 0.4841], ["Zn", "4e", 0.3019, 0.6699, 0.5068], ["P", "4e", 0.4202, 0.0983, 0.2195], ["O", "4e", 0.1126, 0.1265, 0.202], ["O", "4e", 0.3055, 0.6441, 0.087], ["O", "4e", 0.4164, 0.1745, 0.0701], ["O", "4e", 0.4724, 0.553, 0.714]], "relaxed_in": "r²SCAN", "starting_structure": "a calculated one from the Materials Project"}, "values": {"host_band_gap_eV": 9.01, "stable_charges": [1, -1], "transition_levels": [{"charges": "+1/-1", "above_valence_band_eV": 6.49, "below_conduction_band_eV": 2.52}]}, "ground_state": {"method": "r²SCAN", "program": "our DFT code", "energy_above_hull_meV_per_atom": 0, "magnetic_order": "none"}, "notes_on_the_results": {"notes": ["VASP then ran DD-RSH-CAM on three of the defect's structures and on the perfect cell, with the atoms held. Those are the states that were stable in r²SCAN or might become so, and the hybrid hasn't tested any other charge. The valence-band top is the perfect cell's highest level, moved by r²SCAN's step from its k-point to the true top, and the gap of 9.0 eV is DD-RSH-CAM's by our DFT code. DD-RSH-CAM's share of exact exchange falls from 100% at short range to 42% at long range, which is the inverse of the crystal's electronic permittivity, and is half way between at 0.4 Å.", "As the Fermi level rises through the gap, the defect's charge goes from +1 to −1. (+1/−1) lies 6.49 eV above the valence-band top and 2.52 eV below the conduction-band bottom. It takes more than one electron at once (negative U), and there the charge 0 lies 0.51 eV higher.", "Counting from the valence-band top, the study from r²SCAN's energies, in HSE06's gap of 5.9 eV, has (+1/−1) at 4.08 eV. That puts (+1/−1) 1.79 eV below HSE06's conduction-band bottom.", "At a charge of +1, it has 1 O at 0.99 Å. At a charge of −1, it has 1 Zn at 1.62 Å.", "Another form of this crystal is 1 meV per atom lower, so this one may be unstable to a distortion that this supercell can't hold."]}, "run_times": {"this_property": ["Our DFT code, r²SCAN DFPT permittivity and Born charges with their ground state (28 atoms, 24 k-points, further k-points of its own for the field's response): 23 s on 16 vCPUs (AMD EPYC).", "Our DFT code, RPA@r²SCAN dielectric matrix at one q-point with its ground state (28 atoms, 2 k-points, 1,592 empty bands, 150 eV screening cutoff): 53 s on 16 vCPUs (Intel Xeon).", "Our DFT code, DD-RSH-CAM single point (28 atoms, 12 k-points): 89 s on 16 vCPUs (Intel Xeon).", "Our DFT code, DD-RSH-CAM's screened stand-in single point with band energies (28 atoms, 12 k-points, bands at 2 k-points): 89 s on 16 vCPUs (AMD EPYC).", "Our DFT code, r²SCAN single point (28 atoms, 24 k-points): 13 s on 4 vCPUs (AMD EPYC).", "Our DFT code, HSE06 single point with band energies (28 atoms, 12 k-points, bands at 2 k-points): 97 s on 16 vCPUs (AMD EPYC).", "Our DFT code, r²SCAN single point with band energies (28 atoms, 72 k-points, bands at 4 k-points): 10 s on 16 vCPUs (AMD EPYC).", "Our DFT code, r²SCAN DFPT Γ-point phonons, permittivity and Born charges with their ground state (28 atoms, 24 k-points, further k-points of its own for the field's response): 45 s on 16 vCPUs (AMD EPYC).", "pydefect, finite-size charge corrections, 13 runs: 2 to 3 s each on 4 vCPUs (AMD EPYC), summing to 31 s.", "Its runs, timed or not, include those on the perfect crystal, and the semilocal search for the defect's structures."]}}